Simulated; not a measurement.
{"material": "amorphous Ga₁₄Ge₁₁S₇₅", "nominal_atomic_percent": {"Ga": 14.0, "Ge": 11.0, "S": 75.0}, "how_its_cells_were_made": "A learned potential (a NEP) cooled 6 melts of about 100 atoms (starting temperature 1200 K) at 0.7 K/ps, under 0.3 GPa, and another, PET-MAD, annealed them. VASP, in r²SCAN+rVV10 without spin, then relaxed each glass's atoms and volume at 0 K. The melts were cooled under a load, which was chosen to bring six trial glasses near their measured densities. So fast a quench leaves more disorder than a real glass has, and the composition may really crystallise or unmix.", "cell": "Number 5 of 6. One cell's values scatter about the glass's.", "atoms_in_the_cell": {"Ga": 14, "Ge": 11, "S": 75}, "structure": {"method": "A learned potential's quench, last relaxed in r²SCAN+rVV10 by our DFT code.", "cubic_cell_side_angstrom": 13.797, "positions_angstrom": {"Ga": [[12.39, 2.49, 0.26], [11.84, 9.27, 5.75], [2.64, 13.73, 5.04], [0.24, 4.71, 6.82], [0.52, 7.43, 4.21], [3.61, 6.77, 2.16], [2.13, 9.58, 2.25], [5.43, 12.87, 7.57], [4.59, 1.26, 0.89], [1.67, 10.24, 11.54], [6.4, 11.78, 13.4], [9.4, 9.06, 8.2], [4.33, 8.1, 4.59], [8.83, 7.51, 5.01]], "Ge": [[11.17, 6.09, 6.8], [5.11, 5.1, 8.93], [6.24, 8.14, 7.63], [5.36, 0.96, 4.47], [12.03, 1.33, 3.36], [6.25, 2.48, 7.4], [4.68, 11.33, 10.67], [1.81, 4.13, 9.34], [13.7, 5.15, 12.01], [1.32, 1.11, 2.13], [0.46, 7.38, 10.2]], "S": [[8.02, 3.38, 8.5], [6.7, 12.0, 11.16], [4.33, 5.95, 4.11], [0.25, 2.13, 3.82], [7.05, 4.51, 9.93], [0.45, 11.57, 6.59], [10.29, 11.61, 10.29], [8.16, 12.58, 0.9], [13.08, 4.66, 0.24], [7.82, 9.23, 12.2], [7.72, 6.43, 6.9], [10.4, 5.95, 4.77], [6.15, 0.69, 2.43], [13.69, 0.6, 0.54], [1.1, 10.99, 0.85], [11.1, 9.96, 9.35], [7.03, 1.44, 12.32], [4.75, 12.69, 5.33], [10.95, 12.0, 3.96], [10.5, 3.3, 11.36], [1.63, 6.6, 11.91], [10.89, 2.58, 2.0], [5.32, 2.41, 12.87], [9.24, 7.87, 12.44], [7.61, 12.31, 7.28], [4.25, 12.76, 0.01], [11.0, 8.87, 13.34], [5.79, 9.3, 5.83], [2.8, 2.52, 1.32], [7.21, 5.23, 1.42], [1.34, 6.16, 8.43], [10.29, 10.08, 0.93], [1.05, 13.5, 6.73], [4.39, 9.0, 2.38], [6.75, 9.5, 0.15], [1.62, 12.6, 11.57], [3.85, 9.66, 11.8], [9.71, 13.43, 4.75], [8.45, 13.75, 8.52], [7.36, 9.34, 9.06], [2.0, 10.44, 4.39], [2.16, 8.66, 5.45], [6.05, 6.09, 13.67], [7.65, 8.0, 3.21], [8.54, 6.68, 1.87], [4.12, 5.64, 0.27], [3.5, 2.03, 4.91], [0.34, 5.29, 4.7], [9.53, 9.52, 5.94], [11.52, 1.7, 12.07], [0.79, 9.44, 9.59], [4.53, 7.26, 8.7], [12.29, 6.53, 10.82], [11.95, 4.26, 7.62], [8.48, 2.06, 13.62], [1.36, 7.41, 2.04], [0.33, 9.69, 13.26], [9.7, 11.84, 13.64], [9.32, 6.64, 8.22], [9.2, 3.84, 12.9], [5.0, 4.26, 6.91], [12.62, 8.88, 3.75], [4.06, 11.34, 8.59], [11.03, 1.07, 5.37], [10.35, 13.18, 8.9], [2.17, 13.02, 2.95], [12.46, 7.82, 7.36], [3.75, 4.13, 10.38], [5.07, 1.05, 8.59], [0.35, 3.33, 10.8], [1.58, 2.99, 7.48], [12.26, 11.58, 6.43], [7.16, 1.81, 5.49], [3.52, 13.17, 11.78], [12.15, 12.96, 2.59]]}}, "density": {"method": "The volume that VASP's r²SCAN+rVV10 gave after the learned potential's quench.", "known_error": "It was about 4% under the measured density in 32 chalcogenide glasses and films.", "g_per_cm3": 2.64}, "thermal_conductivity": {"method": "Calculated by the harmonic theory of Allen and Feldman, in r²SCAN+rVV10 without spin, by our plane-wave PAW DFT code. That relaxed the cell's atoms again at its volume, to 0.003 eV/Å, and found its force constants by perturbation theory, at 420 eV and Γ. They were interpolated to 4×4×4 wavevectors. The long-ranged forces of the Born charges are left out in this cell, where the filled and empty levels at that k-point, which may be a defect's, lie within 0.5 eV, and the levels there are smeared by 0.05 eV. A mode's diffusivity sums its couplings to the others by the heat flux, and we gave that sum's delta function a Gaussian's standard deviation of 0.62 meV, which is four spacings of the lower half of the modes. The modes have Bose–Einstein statistics, and the structure is frozen at every temperature. Anharmonicity, the long free paths of sound waves, any electrons' heat and a film's interfaces are left out.", "known_error": "It usually reads low, and it failed its check on changes. For about 35 chalcogenide glasses and films at room temperature, it gave a median of about 0.75 of the measured value, and 0.6 to 1.15 for eight in ten. Most bulk selenides read about 0.7, as did Ge₂Sb₂Te₅, the best-measured film, while one laboratory's films and two Te-rich glasses mostly read high. It followed the changes among bulk Ge–Ga–Se glasses, but among like tellurides it did worse than assuming none. Other temperatures are unchecked, and many such glasses soften or crystallise below 600 K.", "at_300_k_w_per_m_k": 0.169, "along_x_y_and_z_at_300_k_w_per_m_k": [0.2, 0.146, 0.161], "by_temperature_w_per_m_k": {"100 K": 0.142, "150 K": 0.156, "200 K": 0.163, "250 K": 0.167, "300 K": 0.169, "400 K": 0.172, "500 K": 0.173, "600 K": 0.174}}, "run_times": ["r²SCAN+rVV10 relaxation, perturbation theory and Allen–Feldman sums in our DFT code (100 atoms): 1,752 s on 16 vCPUs (AMD EPYC)."]}